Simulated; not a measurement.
{"formula": "TeSe2O6", "space_group": "R3", "property": "refractive index and optical absorption", "method": {"name": "r²SCAN+rVV10 by independent particles, moved to HSE06's gap, without excitons, local fields, phonons or spin–orbit coupling", "program": "dft", "known_error": "In our tests on 54 crystals with direct gaps over 1.2 eV, it missed the refractive index measured below the gap by 3% on average, while Abbe numbers were about a quarter too high, and absorption near the edge was often only half the measured."}, "notes": ["Local fields would lower the index and the absorption most for light polarised perpendicular to its layers. In our tests on four layered semiconductors, that index less the one within the layers was 0.2 to 0.6 too high, so a large birefringence may be half the real one, and a small one many times too small or of the wrong sign. If p, d or f levels of Te form a band edge, spin–orbit coupling mixes them, which can shrink the spread between polarisations.", "The onsets share the error of HSE06's gap. In our tests on 150 semiconductors to which it gave 1 to 4 eV, HSE06 missed the measured gap by 0.3 eV on average, and was up to about 1 eV too narrow in ionic ones.", "Coordinates of k are in the reciprocal axes of the conventional cell.", "The remaining notes are on the crystal's structure and ground state.", "The gap in r²SCAN+rVV10 is typically 20 to 30% too narrow, by our tests.", "With spin–orbit coupling a gap in r²SCAN+rVV10 is usually too narrow, so it needn't be nearer the real one than the gap without."], "caution": "Some of these results are doubtful; see the notes after them.", "values": {"refractive_index_at_long_wavelengths": 2.24, "electronic_permittivity": 5.0, "refractive_index_at_589_nm": 2.45, "refractive_index_at_589_nm_by_polarisation": {"across c": 2.57, "along c": 2.19}, "birefringence_at_long_wavelengths": 0.212, "birefringence_at_589_nm": 0.381, "abbe_number": null, "onset_of_direct_absorption_at_1_per_μm_eV": 2.29, "onset_above_band_gap_eV": 0.02, "onset_of_direct_absorption_at_10_per_μm_eV": 2.93, "direct_absorption_at_589_nm_per_μm": 0, "efficiency_of_an_ideal_solar_cell_0.5_μm_thick_by_direct_absorption_percent": 16.4}, "structure": {"cell": {"a": 5.047, "c": 18.81}, "sites": [["Te", "3a", 0, 0, 0], ["Se", "3a", 0, 0, 0.2242], ["Se", "3a", 0, 0, 0.4431], ["O", "9b", 0.0334, 0.6808, 0.9293], ["O", "9b", 0.0342, 0.3524, 0.0712]], "relaxed_in": "r²SCAN+rVV10", "starting_structure": "a calculated one from the Alexandria database"}, "ground_state": {"method": "r²SCAN+rVV10", "program": "dft", "energy_above_hull_meV_per_atom": 113, "magnetic_order": "none"}, "notes_on_the_results": {"notes": ["Every transition is moved up by 0.66 eV, which makes the least direct gap 2.28 eV, as in HSE06. That is also its band gap, to within 0.02 eV.", "The transition across r²SCAN+rVV10's least direct gap, at a point near k = (0, 0, 0.14), is allowed: its Kane energy 2|p|²/m is 1.39 eV, as a mean over polarisations (2.1 across c and 0.00 along c). Another strong transition lies only 0.06 eV higher, and isn't counted.", "Some polarisation reaches 1 per μm at 2.28 eV, and at 3.05 eV all of them do, a spread of 0.77 eV. By axis, it is first reached at 2.28 eV across c and 3.05 eV along c.", "Up to 9 eV, the mean ε₂, smoothed, has peaks of 4.9 at 5.2 eV, 5.2 at 6.7 eV and 4.1 at 7.9 eV.", "The mean index rises by 0.1883 from 656 to 486 nm, for an Abbe number of 7.7, which doesn't count, since the crystal absorbs at or near those wavelengths.", "Sunlight (AM1.5G) offers 9.5 mA/cm² above the band gap of 2.27 eV, of which a film 500 nm thick on a mirror, with no reflection at its front, absorbs 9.1. With only the radiative loss of a perfect absorber with that gap, a film's efficiency would be 16.4%.", "Spin–orbit coupling, which is left out, narrows the least direct gap by 0.31 eV, and may move the onsets by as much. The absorption at 589 nm could then be much stronger. A solar cell's efficiency could be far from this one.", "The remaining notes are on the crystal's structure and ground state.", "Another structure of this formula, one from OQMD in space group P2_1/c, whose strongest bonds, judged by their lengths, form a three-dimensional network, lies 34 meV per atom below the crystal."]}, "run_times": {"this_property": ["HSE06 single point with band energies (9 atoms, 81 k-points, bands at 4 k-points): 23 s on 16 vCPUs (AMD EPYC).", "r²SCAN+rVV10 single point with independent-particle optics, 2 runs (9 atoms, 196 k-points): 30 s (1 k-point for the optics, 14 empty bands) and 5.0 min (30 empty bands) on 4 vCPUs (AMD EPYC).", "Together these used 28 vCPU-minutes."]}}